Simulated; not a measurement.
{"film": "amorphous Ga–Zn oxide (Ga:Zn = 1:2)", "defect": "an oxygen vacancy", "series": "Oxygen vacancies in amorphous Ga–Zn oxide (Ga:Zn = 1:2), from site to site", "method": "Plane-wave PAW DFT in our DFT code, at the one k-point (¼, ¼, ¼) and at the film's own fixed lattice. r²SCAN found the structures, with the middle of a smooth cutoff at 330 eV in the searches and then at 540 eV. HSE06, DD-PBE0 and HISS are single points at those structures, at 510 eV. DD-PBE0 has 1/ε∞ = 0.302 of exact exchange, by the film's calculated ε∞, and HISS is a double range-separated hybrid. An even number of electrons was relaxed without spin, and then tested for a lower magnetic state in r²SCAN, but in the hybrids only at saddles with a narrow gap. \"HSE06, relaxed\" is no single point, but has each structure converged again in HSE06. At each charge DFT relaxed starting structures about the site, and for a full shell that stayed there a learned potential proposed more. The lowest form at the site was taken, which needn't be the lowest in the cell. Where hops were searched, it then settled, step by step, into any lower minimum that it reaches with its electrons kept, either over less than 0.2 eV or, if that minimum is no hop away, by a way no higher than its lowest hop. Values are for the settled form unless they say otherwise. A vacancy lies at that O site of the perfect film which is left over when all O are matched to those by the least movement, so it can move while trapped electrons stay on some of the same metals. An ionised one often settles at another site, and its main level then includes that move. Annealing, which wasn't done, would let an ionised one find lower sites and the glass close up further about it, and so raise its levels. A formation energy has the Fermi level at the conduction edge, counts O from ½O₂ and H from ½H₂ at rest, and has Kumagai and Oba's correction for a charge's images. A level (q/q′) is the Fermi level at which those charges tie. Levels are counted from the same method's conduction edge in the perfect cell, with its atoms at rest, so a negative one is in the gap and a positive one in the band. That edge is at Γ, from a 2×2×2 mesh. Electrons that spread over more than a quarter of the atoms are the band's, and give no value. Atoms' shares and charges, lengths and harmonic wavenumbers are r²SCAN's. A free energy adds the ideal gas and three modes for each atom that comes or goes, and no other change in the film's vibrations or edges. To see whether the glass itself had relaxed, each full shell's form was undone, with any missing O put back in the best of up to 25 holes. A form one hop away wasn't, and may include such a gain. It's the end of one of the lowest few hops, and others may end lower. In, Ga and Zn count as bonded to O within 2.65, 2.35 and 2.5 Å, and to H within 2.45, 2.2 and 2.25. A bond to O is broken or made if it passes that by 0.15 Å on both sides. Coordinates are in Å from the O, the vacant site, the H or the middle of two H.", "film's_making": "The film is modelled by 7 cubic, periodic and stoichiometric cells of 156 atoms, with no surface and no hydrogen of their own. A learned potential cooled each from a melt, at 30 K/ps from 1,900 to 700 K, at no pressure. Most compositions were cooled more slowly, but those like this one then tend to crystallise. 1 more of this film's cells was dropped for beginning to crystallise. r²SCAN relaxed the cells to zero pressure, though a cube keeps a shear stress of about 1 GPa, and aged them: it put a vacancy (neutral, and +2) or a proton at each O, or a hydride beside each metal atom, relaxed, undid that and relaxed again, and kept any form that was over 0.04 eV lower with no O–O or metal–metal bond. A wider search can still find lower ones. A sputtered or ALD film isn't made so, and its structure may differ.", "known_errors": "At 34 sites r²SCAN's search was repeated with twice the effort and another seed. Of their 60 forms, 49 kept their energy within 0.05 eV. Seven came out lower, by up to 0.4 eV (about 30% of r²SCAN's gap), and four higher, by up to 0.75. Forms in five compositions were relaxed again in cells eight times as large, in r²SCAN at the lower cutoff and with no new search. Some bare vacancies then gave their electrons to the band, and fell by 0.4 to 1.5 eV (30% of r²SCAN's gap or more), so the small cell can hold forms that a film wouldn't. They were all three neutral ones whose filled level lay within 0.3 eV of the conduction edge, three of 13 from there to 0.7, and seven of nine at +1 within 0.6, but none of 13 deeper forms. With electrons kept at the defect, 39 levels moved by 0.05 eV (root mean square; 4% of that gap), and 81 formation energies by 0.06, but 20 others, in which more than five atoms move over 0.5 Å, by 0.18 (15%). At the same structures, 16 r²SCAN levels differed in VASP by 0.04 eV, and 40 formation energies by 0.07 (root mean squares; 3 and 5% of the gap). From each method's conduction edge, 29 levels lay on average 0.57 eV higher in r²SCAN than in the RPA with G₀W₀'s edge, and 0.40 higher in HSE06 (19 and 14% of G₀W₀'s gap). DD-PBE0's and HISS's differed from the RPA's by 2 and 5% of it (root mean squares), though their gaps are 17% wider. Where the ionised vacancy barely stays at its site, how far it settles depends on the search. ", "lab_check": "We found no measured thermodynamic level or formation energy of this defect in an amorphous film, so those and their trends with composition are unchecked. In crystalline ZnO, each method makes the vacancy deep, with no stable +1 charge, as is observed. Its filled level's depth there was 32% (1.0 eV) less than its absorption peak's energy in HSE06, which misses our bar of 0.8 eV, and 9 to 11% less in DD-PBE0 and HISS. With no bar set, 53 neutral vacancies' filled levels in amorphous InGaZnO₄ were compared with the mean optical depths of states in two sorts of transistor, which were put down to vacancies only by comparison with DFT. On average HSE06's were 17 and 31% too shallow, DD-PBE0's 36 and 13% too deep, and HISS's within 15%. HSE06's gap of amorphous InGaZnO₄ is 21% under measured ones, and DD-PBE0's and HISS's are 8 to 9% over.", "cell": {"atoms": "Ga24 Zn48 O84", "side_Å": 12.62, "film's_density_g/cm³": 5.14}, "site": "cell 7, site 122 (Ga2Zn2), an O that was chosen at random, apart from its cell's others, but its defect then led to a lower form of the cell, in which it needn't be a typical one", "that_O_in_the_perfect_film": {"its_metals_(and_how_many_O_each_has)": "Ga at 1.88 Å (4 O), Ga at 1.92 Å (5 O), Zn at 2.08 Å (4 O), Zn at 2.13 Å (4 O)", "Bader_charge_e": -1.31, "electron's_potential_energy_over_the_mean_at_O_eV": -0.38, "atoms_within_3.5_Å_xyz": "O 0.00 0.00 0.00; Ga -0.29 0.71 -1.71; Ga -0.35 0.96 1.63; Zn 1.94 -0.53 0.56; Zn -0.24 -2.11 0.11; O 0.92 -0.58 2.32; O 1.67 -2.07 -0.66; O -2.11 0.68 -1.80; O 0.58 2.29 -1.89; O 0.85 -0.09 -2.94; O -0.71 2.86 0.84; O -2.13 0.98 2.06; O -2.02 -2.46 -0.45; O 2.87 0.99 1.22; Ga 1.85 -1.53 -2.49"}, "cell's_gap_eV": {"r²SCAN": 1.44, "HSE06": 2.65, "DD-PBE0": 3.87, "HISS": 3.55, "HSE06, relaxed": 2.67}, "calculated_static_permittivity_in_the_correction": 10.6, "charges": [{"charge": "+2", "starting_structures": "27, of which 15 went to another place or bonding", "has_settled_at_another_O_site": {"its_metals_(and_how_many_O_each_has)": "Zn at 1.85 Å (4 O), Zn at 1.92 Å (4 O), Zn at 1.92 Å (4 O)", "Bader_charge_e": -1.26, "electron's_potential_energy_over_the_mean_at_O_eV": 1.07}, "from_the_chosen_site_Å": 5.31, "film's_change": {"furthest_move": "O by 1.98 Å", "move_over_0.5_Å": "9 O, 6 Zn and 2 Ga", "bonds_broken": "1 Ga–O and 8 Zn–O", "bonds_made": "2 Ga–O and 7 Zn–O"}, "of_which_the_images'_correction_in_r²SCAN_eV": 0.55}, {"charge": "+1", "starting_structures": "3, of which 2 gave electrons to the conduction band", "trapped_electrons": {"of_the_highest_filled_level": "Ga with 3 O has 23% (and gains 0.46 e), Zn with 3 O has 15% (and gains 0.19 e)", "closest_of_those_metals": "Ga–Zn at 2.86 Å, against 3.41 in the perfect film"}, "film's_change": {"furthest_move": "Zn by 0.83 Å", "move_over_0.5_Å": "1 Zn and 1 O", "bonds_broken": "1 Ga–O", "bonds_made": "1 Zn–O"}, "trapped_electrons'_Kohn–Sham_level_eV": {"r²SCAN": -0.95, "HSE06": -1.64, "DD-PBE0": -2.72, "HISS": -2.23, "HSE06, relaxed": -1.55}, "of_which_the_images'_correction_in_r²SCAN_eV": 0.13}, {"charge": "0", "starting_structures": "34, of which 9 went to another place or bonding", "trapped_electrons": {"of_the_highest_filled_level": "Ga with 3 O has 16% (and gains 0.67 e), Zn with 3 O has 13% (and gains 0.34 e), Ga with 4 O has 7% (and gains 0.27 e)", "closest_of_those_metals": "Ga–Zn at 2.53 Å, against 3.41 in the perfect film"}, "film's_change": {"furthest_move": "Zn by 0.84 Å", "move_over_0.5_Å": "2 Zn", "bonds_broken": "1 Ga–O", "bonds_made": "1 Zn–O"}, "trapped_electrons'_Kohn–Sham_level_eV": {"r²SCAN": -1.01, "HSE06": -1.76, "DD-PBE0": -2.83, "HISS": -2.33}}], "notes": ["Adding this defect and undoing it lowered the cell by 1.16 eV in r²SCAN, so the search began again from the lower cell, in which the chosen O may have moved, and all values are counted from that.", "At charge +2, a plain relaxation, as the O left it, took the vacancy to another site, and lower than its form at the chosen site settled, so it settled from there instead.", "At charge +1, the program warns of unconfirmed_state in HSE06 and DD-PBE0."], "note_on_the_runs": "A run of rough relaxations has up to four, with the time of all and the steps of the longest.", "run_times": ["rough r²SCAN relaxations of a search, in our DFT code, 94 runs (155 to 156 atoms): 74 to 2,977 s each on 4 vCPUs (AMD EPYC, Intel Xeon).", "relaxations with a learned potential, and not DFT, 5 runs (155 atoms): 4 to 7 s each on one shared H100.", "r²SCAN relaxation and single point, in our DFT code, 4 runs (155 to 156 atoms): 159 to 434 s each on 8 vCPUs (AMD EPYC, Intel Xeon).", "rough r²SCAN relaxations of a search, in our DFT code (156 atoms): 96 s on 8 vCPUs (AMD EPYC 9755).", "rough r²SCAN relaxations of a search, in our DFT code, 16 runs (155 to 156 atoms): 10 to 46 s each on one H100.", "single points in HSE06, DD-PBE0, HISS, with the search for lower states, in our DFT code, 5 runs (155 to 156 atoms): 35 to 139 s each on one H100.", "HSE06 relaxation and single point, in our DFT code, 5 runs (155 to 156 atoms): 19 to 47 s each on one H100.", "r²SCAN relaxation and single point, in our DFT code, 3 runs (155 atoms): 18 to 19 s each on one H100.", "the molecule O₂ in each method, in our DFT code (2 atoms): 43 s on one H200.", "r²SCAN force constants by finite differences, in our DFT code (156 atoms): 367 s on 8 vCPUs (AMD EPYC 9755).", "rough r²SCAN relaxations of a search, in our DFT code (156 atoms): 7 s on one H200.", "single points in r²SCAN, HSE06, DD-PBE0, HISS, with the search for lower states, in our DFT code (156 atoms): 115 s on one H100.", "single points in HSE06, with the search for lower states, in our DFT code (156 atoms): 41 s on one H100.", "r²SCAN relaxation and single point, in our DFT code (156 atoms): 10 s on one H200."]}